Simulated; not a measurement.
{"formula": "TmRh3C", "space_group": "Pm-3m", "property": "phonon spectrum", "method": {"name": "harmonic phonons by finite displacements in r²SCAN", "program": "Our DFT code for the forces and phonopy 4.13 for the interpolation, with our own scripts for the force constants and sums", "known_error": "In our tests on crystals that r²SCAN makes metals without moments, the entropy at 298 K was typically 2% from the measured one and at worst 13% too low (13 crystals), the highest optical frequency at Γ, without any longitudinal shift, typically 4% and at worst 14% (14), and the zone's boundary wasn't tested."}, "notes": ["The force constants are from frozen waves at 5 distinct wavevectors, on a superlattice that is at least 11 Å across.", "The electrons are smeared by 0.15 eV, which weakens any anomaly that comes from the Fermi surface.", "The sums over the modes are given whether or not the crystal survives to each temperature, and leave out anharmonicity, thermal expansion and the electrons' part.", "The sums also lack the part of the 4f electrons that are held in the core.", "The k-points can move a metal's low modes far: in our tests a denser mesh raised one by half in one metal, and made a large imaginary one real in another.", "An instability that the Fermi surface causes between the calculated wavevectors could be missed, as could a weak one to a uniform strain.", "The Debye temperature is that of a Debye spectrum with the same mean frequency, and can lie far from the usual one, which rests on the sound waves.", "The dispersion's lines are in the reciprocal axes of the conventional cell, and run from Γ up to the wave that doubles the primitive cell. A point with * is interpolated, which is least sure for the lowest branches, and can make a real mode imaginary.", "Our tests of these vibrations against measurement had no crystal with a partly filled 4f shell in the core.", "The remaining notes are on the crystal's structure and ground state.", "Tm is calculated as trivalent, with its 4f electrons held in the core, so their moment and levels are left out. Its PAW file is pslibrary's, regenerated with an added f projector that was set by agreement with VASP."], "structure": {"cell": {"a": 4.122}, "sites": [["Tm", "1a", 0, 0, 0], ["Rh", "3c", 0, 0.5, 0.5], ["C", "1b", 0.5, 0.5, 0.5]], "relaxed_in": "r²SCAN", "starting_structure": "a calculated one from the Materials Project"}, "values": {"has_imaginary_modes": false, "highest_frequency_cm-1": 642, "optical_frequencies_at_gamma_cm-1": [113, 113, 113, 142, 142, 142, 148, 148, 148, 345, 345, 345], "frequencies_at_zone_boundary_cm-1": {"X": [82, 82, 107, 107, 119, 128, 136, 139, 139, 146, 146, 207, 332, 332, 627], "R": [84, 84, 84, 117, 117, 117, 143, 143, 154, 154, 154, 294, 642, 642, 642], "M": [85, 85, 103, 108, 129, 129, 131, 135, 135, 148, 161, 256, 304, 619, 619]}, "dispersion_cm-1": {"(ζ, 0, 0)": {"ζ = 0": [0, 0, 0, 113, 113, 113, 142, 142, 142, 148, 148, 148, 345, 345, 345], "ζ = 1/8*": [29, 29, 48, 116, 116, 131, 143, 143, 144, 147, 147, 152, 347, 347, 399], "ζ = 1/4*": [53, 53, 85, 118, 118, 135, 142, 143, 143, 146, 146, 178, 345, 345, 508], "ζ = 3/8*": [72, 72, 113, 113, 113, 124, 140, 140, 142, 146, 146, 199, 337, 337, 595], "ζ = 1/2": [82, 82, 107, 107, 119, 128, 136, 139, 139, 146, 146, 207, 332, 332, 627]}, "(ζ, ζ, 0)": {"ζ = 0": [0, 0, 0, 113, 113, 113, 142, 142, 142, 148, 148, 148, 345, 345, 345], "ζ = 1/8*": [32, 40, 69, 119, 128, 133, 143, 144, 144, 146, 149, 160, 348, 392, 409], "ζ = 1/4*": [54, 73, 106, 126, 128, 128, 132, 139, 149, 149, 155, 205, 342, 496, 522], "ζ = 3/8*": [74, 97, 98, 112, 129, 130, 132, 132, 145, 150, 157, 242, 319, 586, 597], "ζ = 1/2": [85, 85, 103, 108, 129, 129, 131, 135, 135, 148, 161, 256, 304, 619, 619]}, "(ζ, ζ, ζ)": {"ζ = 0": [0, 0, 0, 113, 113, 113, 142, 142, 142, 148, 148, 148, 345, 345, 345], "ζ = 1/8*": [41, 41, 82, 128, 128, 135, 142, 142, 142, 150, 150, 168, 393, 393, 419], "ζ = 1/4": [70, 70, 114, 121, 121, 130, 141, 141, 143, 158, 158, 230, 500, 500, 540], "ζ = 3/8*": [84, 84, 101, 115, 115, 120, 144, 144, 151, 153, 153, 277, 600, 600, 617], "ζ = 1/2": [84, 84, 84, 117, 117, 117, 143, 143, 154, 154, 154, 294, 642, 642, 642]}}, "density_of_states": {"bin_width_cm-1": 40, "percent_of_modes": [0, 6, 21, 45, 2, 3, 2, 0, 3, 2, 2, 2, 2, 2, 2, 5, 0]}, "mean_frequency_cm-1": 204, "mean_frequency_by_element_cm-1": {"Tm": 108, "Rh": 144, "C": 483}, "debye_temperature_of_the_mean_frequency_K": 392, "widest_gap_cm-1": 10, "branch_groups": [{"branches": 12, "range_cm-1": [0, 294], "kinetic_energy_percent": {"Rh": 74, "Tm": 25}}, {"branches": 3, "range_cm-1": [304, 642], "kinetic_energy_percent": {"C": 94}}], "zero_point_energy_meV_per_atom": 38.0, "vibrational_free_energy_meV_per_atom": {"50 K": 38, "100 K": 34, "200 K": 15, "298 K": -13, "600 K": -142, "1000 K": -372}, "vibrational_entropy_J_per_K_mol_atoms": {"50 K": 3.2, "100 K": 11.2, "200 K": 23.6, "298 K": 32.2, "600 K": 48.6, "1000 K": 61.1}, "isochoric_heat_capacity_J_per_K_mol_atoms": {"50 K": 7.5, "100 K": 15.2, "200 K": 20.4, "298 K": 22.4, "600 K": 24.2, "1000 K": 24.7}, "isochoric_specific_heat_at_298_K_J_per_g_K": 0.229, "mean_on_site_force_constant_N_per_m": {"Tm": 127, "Rh": 142, "C": 177}, "rms_displacement_along_one_axis_at_298_K_Å": {"Tm": 0.071, "Rh": 0.072, "C": 0.074}, "rms_displacement_along_one_axis_at_0_K_Å": {"Tm": 0.032, "Rh": 0.036, "C": 0.057}}, "ground_state": {"method": "r²SCAN", "program": "our DFT code", "energy_above_hull_meV_per_atom": 30, "magnetic_order_without_4f_moments": "none"}, "notes_on_the_results": {"notes": ["The zone's boundary is listed only where a wave doubles the cell. The softest mode there has 62% of its kinetic energy on Tm and 38% on Rh, and moves the atoms mostly across the wavevector."]}, "run_times": {"this_property": ["Our DFT code, r²SCAN single point (5 atoms, 12×12×12 k-mesh): 13 s on 4 vCPUs (Intel Xeon).", "Our DFT code, r²SCAN single point, 11 runs: from 26 s (5 atoms, 12×12×12 k-mesh) to 2.3 min (20 atoms, 432 k-points) on 16 vCPUs, summing to 13 min.", "phonopy, phonon spectrum and thermal properties from given force constants (5 atoms): 1 s on 4 vCPUs (Intel Xeon).", "phonopy, phonon density of states from given force constants (5 atoms): 2 s on 4 vCPUs (Intel Xeon).", "phonopy, phonon dispersion from given force constants (5 atoms): 1 s on 4 vCPUs (Intel Xeon).", "Together these used 3.4 vCPU-hours."]}}